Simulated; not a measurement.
{"formula": "NiS2", "space_group": "Pa-3", "property": "the elastic constants, and the bulk, shear and Young's moduli", "method": {"name": "small strains, starting from the crystal as relaxed in revPBE+D3", "program": "our DFT code", "run_in": "revPBE+D3", "as_run": ["Our DFT code strained the relaxed crystal, in revPBE+D3."], "in_general": "The cell is strained slightly along each independent direction, its atoms are relaxed, and the elastic constants are read from the stresses, in the ground state's own method and magnetic order. The moduli are Hill's means for a dense polycrystal at 0 K. They say how a perfect crystal gives at first, and nothing of when it yields or breaks. Our DFT code, VASP or ABINIT gives the forces and stresses, and our own scripts fit the constants to them. Outside our DFT code they also relax the atoms, and they correct VASP's stress for its cutoff.", "caveats": ["The ground state's runs didn't search the filling of the open d or f shell, so a state of lower energy, perhaps with a gap, may have been missed."]}, "notes": ["Our DFT code strained the relaxed crystal, in revPBE+D3."], "caution": "Some of these results are doubtful; see the notes after them.", "structure": {"cell": {"a": 5.528}, "sites": [["Ni", "4a", 0, 0, 0], ["S", "8c", 0.3914, 0.3914, 0.3914]], "relaxed_in": "revPBE+D3", "starting_structure": "a measured one from the Crystallography Open Database"}, "values": {"bulk_modulus_in_GPa": 112, "shear_modulus_in_GPa": 60, "Young's_modulus_in_GPa": 154}, "notes_on_the_results": {"notes": ["Elastic constants in GPa (atoms relaxed under strains of about 2%, averaged over magnetic domains): C₁₁ = 190, C₁₂ = 73.3, C₄₄ = 62.0.", "A polycrystal, by Hill's mean: bulk modulus 112 GPa, shear modulus 60.4 GPa, Young's modulus 154 GPa, Poisson's ratio 0.27."], "on_the_method": {"caveats": ["D3's coefficients change steeply with this crystal's size, which may have given it a false cell, energy, modulus or magnetic order."]}}, "run_times": {"this_calculation": ["Our DFT code, revPBE+D3 relaxation in a fixed cell for the elastic constants, 7 runs (12 atoms, 12×12×12 k-mesh, spin-polarised): from 2.2 min (3 steps) to 11 min (4 steps) on 16 vCPUs, summing to 45 min."]}}